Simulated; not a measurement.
{"formula": "YNi2CuGa4", "space_group": "R-3m", "property": "optical response and colour of a metal", "method": {"name": "r²SCAN", "program": "dft", "known_error": "In our tests on 21 metals, its reflectance near 633 nm missed the measured one by 4 percentage points in the median, but by 19 to 28 in copper, TiN and AuAl₂, and in an earlier test by 38 in VN."}, "notes": ["The spectrum is that of independent particles, without local fields or spin–orbit coupling. The free electrons' damping isn't calculated, but taken as 0.1 eV. The transitions between bands are smeared by 0.1 eV, and their lifetimes, which would smooth peaks and dips, are left out.", "A reflectance is a flat surface's at normal incidence, and the colour is that of its mirror reflection in daylight. They and ε are means over polarisations. The film is free-standing and has that mean ε, and the sunlight is AM1.5G. The sphere is far smaller than the wavelength, and a value for a range is a mean over photon energy. The dip is the lowest clear local minimum from 390 to 750 nm, and its place is only rough.", "The lowest plasmon is taken as the first energy at which ε₁ rises through zero with an ε₂ under 2, or under 5 if that zero is sharp. The strongest peak of energy loss can lie far higher. Over 8 eV ε₁ often grazes zero, so the plasmon can be many eV wide, and another zero could have counted. Its energy hasn't been tested against measurement."], "values": {"unscreened_plasma_energy_of_free_electrons_eV": 5.29, "least_unscreened_plasma_energy_over_polarisations_eV": 3.61, "polarisation_of_plasmon_and_onset": "across c", "lowest_plasmon_eV": 14.6, "interband_onset_eV": null, "reflectance_percent": {"450 nm": 45, "550 nm": 42, "633 nm": 48, "650 nm": 50}, "permittivity_at_633_nm": {"ε1": -1.3, "ε2": 11}, "dip_in_reflectance": {"wavelength_nm": 570, "reflectance_percent": 42}, "interband_ε2": {"0.5 eV": 77, "0.75 eV": 50, "1 eV": 25, "1.25 eV": 17, "1.5 eV": 13, "2 eV": 11, "3 eV": 15, "5 eV": 10}, "plasmonic_quality_−ε1/ε2_at_633_nm": 0.12, "colour_CIELAB": {"L*": 72, "a*": 3, "b*": -2, "C*": 4}, "sunlight_absorbed_by_an_opaque_piece_percent": 39, "daylight_through_a_10_nm_film_percent": 36, "width_of_hyperbolic_range_eV": 0.0, "absorption_of_a_small_sphere_in_water_um2_per_um3": {"400 to 700 nm": 18, "700 to 1350 nm": 6.7}, "mean_interband_ε2_from_800_to_2500_nm": 34}, "structure": {"cell": {"a": 4.064, "c": 25.638}, "sites": [["Y", "3a", 0, 0, 0], ["Ni", "6c", 0, 0, 0.2333], ["Cu", "3b", 0, 0, 0.5], ["Ga", "6c", 0, 0, 0.1295], ["Ga", "6c", 0, 0, 0.4031]], "relaxed_in": "r²SCAN", "starting_structure": "a calculated one from the Alexandria database"}, "ground_state": {"method": "r²SCAN", "program": "dft", "energy_above_hull_meV_per_atom": 102, "magnetic_order": "none"}, "notes_on_the_results": {"notes": ["The free electrons' plasma energy is 5.29 eV (6.0 across c and 3.6 along c). The plasmon is given for light polarised across c, where the crystal conducts best. That polarisation's ε₁ first rises through zero at 2.07 eV, but with an ε₂ of 13 that is too damped to count as a plasmon. The lowest zero that is sharp, or has little loss, is the plasmon at 14.60 eV.", "Up to 8 eV, the mean ε₂ of the transitions between bands has local peaks of 15 at 2.9 eV and 13 at 4.8 eV. For light polarised across c, the ε₂ of the transitions between bands is already over 1 at 0.3 eV, the lowest energy that is looked at, so no onset is given. A clear window, in which it stays under 1 just above the plasmon, is looked for only where the plasmon lies under 5 eV.", "Between 0.5 and 5 eV, a small sphere of it in water absorbs with its most prominent peak at 4.04 eV, where its cross-section for each volume is 43 μm² per μm³ and ε is −1.2 + 9.2i for the polarisation that absorbs most. The sphere's plasmon needs ε₁ near −3.5 and a small ε₂.", "From 4.76 eV to 5.16 eV, ε₁ is negative for one polarisation and positive for another, and that is the widest of several such stretches. But to count as hyperbolic it has to be larger in size than ε₂ in both, and no such range is 0.05 eV wide. Within that stretch it comes nearest at 4.84 eV, where ε is −3.1 + 14i across c and 2.0 + 9.8i along c."]}, "run_times": {"this_property": ["r²SCAN single point with independent-particle optics (8 atoms, 578 k-points, 289-point k-mesh for the optics, 114 bands, k·p interpolation between the k-points): 78 s on 4 vCPUs (Intel Xeon)."]}}